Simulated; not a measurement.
{"step": "HI* → H* + I*", "covered_by": "F*, 16 in the cell, or 10.9 a nm²", "face": "θ-CuAl₂(001)", "about": "Part of a network of reactions for the thermal atomic layer deposition of CuAl2 on itself. The slab was cut from the crystal at rev-vdW-DF2's lattice (a = 6.044, c = 4.870 Å), and is 7.1 Å thick, with its lowest 55% of atoms held and Al outermost. In rev-vdW-DF2 it had the lowest surface energy of 29 endings of 9 low-index faces that aren't polar, each in its smallest cell, at chemical potentials midway between those of the film's equilibria with its two neighbouring solids. In rev-vdW-DF2's tests of this slab with Cl, CO and an adatom, a finer k-mesh than the energies' moved an energy of adsorption by up to 0.07 eV (5.8%), a wider cell (where the site was the same) by 0.02 eV (1.8%), and more held layers by 0.10 eV (8.0%), where the percentages are of those energies' mean size. The film is taken to be this form of the crystal, though it may grow in another, or be amorphous.", "method": "Plane-wave PAW DFT in our DFT code. rev-vdW-DF2 made the structures and vibrations, from starts that learned potentials proposed, and r²SCAN+rVV10, optB88-vdW and RPBE are single points on those structures. optB88-vdW is close kin to rev-vdW-DF2, so their agreement shows little. RPBE has no dispersion, so it binds large fragments too weakly, to the slab and to each other. A star marks what is adsorbed. Energies are electronic, with no zero-point energy unless they say so. PET-MAD ran with D3 dispersion. The slab is Al64Cu24, with its lowest 48 atoms held, in a cell of 1.46 nm² by 25 Å, with a dipole correction. Its k-mesh is 3×3 for structures and 3×3 for energies, which are extrapolated from a Gaussian smearing of 0.2 eV. Each energy had a search for lower electronic states. rev-vdW-DF2's also tested for a magnet, and the other methods have spin only where it found one. In a bond or a structure the slab's atoms are marked (s) and the layer's (l), and z is from the slab's highest atom under the layer alone. Atoms count as bonded within 1.22 times the sum of their covalent radii plus 0.1 Å, and hollows of different stacking aren't told apart. Wavenumbers are with the slab held still, so by the reduced mass the stretch of a bond to one of its atoms is too low, by up to about half where that atom is much the lighter. The layer is held still too, so the stretch of a heavy atom's bond to one of its light atoms can be several times too low. The layer's copies are spectators, and whatever the equation names is added to them. Every structure has that same count, which stay whole on the slab but are arranged anew, and its energy is taken against the layer alone, as its own search arranged it, which needn't be the lowest way. What is added can squeeze the spectators into the rest of a small cell, which can cost more than on a wide face at this coverage. Only a metal atom that is added, bare or in a complex, may bond to spectators, and not if one of its ligands is their like. Any other bond to one counts as another species, and so as another step. Whether such a layer would form, or last at a process's temperature, isn't tested here. Each reactant and product is at its lowest found, in a cell of its own with the whole layer.", "the_layer_alone_in_rev-vdW-DF2": {"copies_by_their_bonds": {"F to 2 Al": 14, "F to 1 Al": 2}, "it_rebuilds_the_face": "It moves atoms of the slab by up to about 1.5 Å."}, "search": "The learned potential PET-MAD began 18 scans and 40 guesses with the bonds half made, tried tops in 112 further arrangements of the spectators, and refined the lowest. DFT tried 2 of its lowest paths, and a lower one may exist. Moves between sites, of the spectators too, are taken to be faster than the step.", "known_errors": ["Against 15 barriers of small molecules on Ru, Rh, Ir and NiAl, derived from measurements (three are those of functionals that match molecular beams, one of them RPBE), the mean absolute error was 0.41 eV (46% of the mean size) in rev-vdW-DF2, 0.50 (55%) in r²SCAN+rVV10, 0.35 (39%) in optB88-vdW and 0.16 (18%) in RPBE. On average rev-vdW-DF2 put the 7 from the gas 0.56 eV (77%) too low, the 5 splittings on the surface 0.29 eV (31%) too low and the 3 recombinations 0.28 eV (22%) too high. In rev-vdW-DF2, 29 differences between them of over 0.2 eV (0.87 on average) were 58% off, and 86% had the right sign. So rev-vdW-DF2 missed our pass mark (0.2 eV and 25%, with differences under 50% off and 85% right in sign). RPBE met it. Trends between faces are barely tested. No measured case had a halogen, a precursor or a large ligand, or was on Mo or a silicide.", "That check is of clean faces. Among spectators only two values were checked, water's binding among O on Ru and CO's barrier to burning among O on Rh (with 0.44 of a layer, against the measured 0.5), and the mean absolute error was 0.18 eV (20% of the mean size) in rev-vdW-DF2, 0.33 (37%) in r²SCAN+rVV10, 0.18 (21%) in optB88-vdW and 0.27 (30%) in RPBE. These are too few for a pass.", "A lower arrangement may exist. A fragment that is no step's reactant has seldom had such a start.", "Of 161 random states and tops on covered faces, a search twice as long from another seed found one lower by over 0.1 eV for 29 (18%), by 1.12 eV at most, and only a higher one for 25. It found one for 1 of the 2 that had none.", "In 14 random cases with no spin in the narrower cells, VASP's r²SCAN+rVV10 gave the saddles' heights over their two ends within 0.008 eV of this program's on average (1.0% of their mean size), and 0.04 eV at worst."], "outcome": "On the lowest proposed path DFT couldn't converge this step's saddle, so the barrier is only an estimate, which may be too high or too low. The top is no stationary point: DFT relaxed it with its reacting coordinates held where PET-MAD's path was highest, and with springs on any other bond within the adsorbate that was about to part. ", "top_above_the_reactants_eV": {"clean": {"rev-vdW-DF2": 0.05, "r²SCAN+rVV10": 0.03, "optB88-vdW": 0.07, "RPBE": 0.14}}, "top_above_the_free_molecule_eV": {"clean": {"rev-vdW-DF2": -0.28, "r²SCAN+rVV10": -0.28, "optB88-vdW": -0.29, "RPBE": 0.14}}, "top_above_the_products_eV": {"clean": {"rev-vdW-DF2": 1.53, "r²SCAN+rVV10": 1.68, "optB88-vdW": 1.6, "RPBE": 1.52}}, "reaction_energy_eV": {"covered": {"r²SCAN+rVV10": -2.76, "optB88-vdW": -2.14, "RPBE": -2.0, "signs": "agree"}, "clean": {"rev-vdW-DF2": -1.47, "r²SCAN+rVV10": -1.65, "optB88-vdW": -1.53, "RPBE": -1.38}}, "in_rev-vdW-DF2": {"apart": {"HI*": "no bond to the slab", "H*": "H to 2 Al", "I*": "I to 2 Al"}, "at_the_top": {"bonds_to_the_slab_Å": "none, and the nearest contact is 2.24 Å", "own_bonds_Å": {"I1–H2": 1.77}, "bader_charge_e": -0.2, "bader_charges_e": {"I1": -0.08, "H2": -0.12}, "work_function_eV": {"the_layer_alone": 4.76, "with_it": 4.79}, "wavenumbers_cm-1": "40i 25 34 447 583 999", "to_the_nearest_spectators_Å": ["I1–F(l) 3.36", "I1–F(l) 3.77", "H2–F(l) 3.89"], "structure_Å": "I1 0.00 0.00 1.97; H2 -1.44 -0.06 0.95; F(l) -1.09 -2.48 -0.03; F(l) -0.54 3.16 -0.01; F(l) -5.31 -0.37 0.88"}}, "notes": ["Where a top lies below the reactants or the products, the barrier is only the rise to the higher of those.", "In RPBE the reactant lies above the free molecule at this structure, so barriers and rates from that state mean little there."], "doubts": ["The barrier to getting through the layer from the gas has no estimate here, and may be what limits this step.", "Some of these results are doubtful; see the notes after them."], "notes_on_the_results": {"doubts": ["HI*, with the layer, moves an atom of the slab by about 1.8 Å, so it doesn't simply lie on the face as that was cut.", "In rev-vdW-DF2 1 of 5 starts of HI* on the clean face didn't stay as they were. The lowest of those became H* + I*, 1.44 eV below the given state, which may be short-lived.", "H*, with the layer, moves an atom of the slab by about 1.57 Å, so it doesn't simply lie on the face as that was cut.", "I*, with the layer, moves an atom of the slab by about 1.89 Å, so it doesn't simply lie on the face as that was cut."]}, "run_times": ["a search for a fragment's layers with the learned potential PET-MAD (112 atoms): 1,731 s on 16 vCPUs (AMD EPYC).", "anneals by molecular dynamics, and relaxations with a learned potential, and not DFT (104 atoms): 91 s on one shared H100.", "relaxations with a learned potential, and not DFT (104 atoms): 2 s on one shared H100.", "rev-vdW-DF2 relaxation of a slab in our DFT code, 5 runs (104 atoms): 76 to 103 s each on 16 vCPUs (AMD EPYC).", "rev-vdW-DF2 single point on a slab in our DFT code, with a search for lower electronic states, 4 runs (104 to 106 atoms): 138 to 887 s each on 16 vCPUs (AMD EPYC, Intel Xeon).", "a search for a fragment's poses with the learned potential PET-MAD (90 atoms): 106 s on 16 vCPUs (AMD EPYC).", "a search for a step's saddles with the learned potential PET-MAD, 2 runs (90 to 106 atoms): 799 to 4,421 s each on 16 vCPUs (AMD EPYC, Intel Xeon).", "a search for a fragment's poses among spectators with the learned potential PET-MAD (106 atoms): 530 s on 16 vCPUs (AMD EPYC).", "rev-vdW-DF2 search for a saddle and its ends in our DFT code, with the learned potential PET-MAD choosing the steps (106 atoms): 4,721 s on 16 vCPUs (Intel Xeon).", "r²SCAN+rVV10 single point on a slab in our DFT code, with a search for lower electronic states, 2 runs (104 to 106 atoms): 161 to 338 s each on 16 vCPUs (AMD EPYC, Intel Xeon).", "optB88-vdW single point on a slab in our DFT code, with a search for lower electronic states, 2 runs (104 to 106 atoms): 56 to 74 s each on 16 vCPUs (AMD EPYC).", "RPBE single point on a slab in our DFT code, with a search for lower electronic states, 2 runs (104 to 106 atoms): 35 to 128 s each on 16 vCPUs (AMD EPYC, Intel Xeon).", "rev-vdW-DF2 force constants of an adsorbate by finite differences in our DFT code (106 atoms): 275 s on 16 vCPUs (AMD EPYC)."]}